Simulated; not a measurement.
{"formula": "C16H21NO2", "space_group": "P2_1", "property": "Bader charges", "method": {"name": "r²SCAN+rVV10, with Bader's analysis of the density", "program": "our DFT code", "known_error": "In our tests on over 100 crystals, our DFT code's and VASP's mean charges of an element differed by 0.01 e in the median, and by about 0.3 e at most, in perchlorates, where our DFT code's match a calculation with all the electrons."}, "notes": ["Sites are numbered by element in the order of the structure's list, and are given only where an element's atoms differ by 0.05 e or more.", "A Bader charge is not an oxidation state: in a salt it's usually smaller, and in an alloy it also counts how the atoms share the space.", "Our own script averages the atoms' charges, and gives any maximum of the density on a bond between two like atoms of a non-metal or metalloid to those atoms.", "The remaining notes are on the crystal's structure and ground state.", "In a crystal of molecules, the gap in r²SCAN+rVV10 was typically 35 to 45% narrower than by G₀W₀ in our tests."], "values": {"mean_charges_e": {"C": 0.18, "H": 0.03, "O": -1.17, "N": -1.25}, "charges_of_unlike_sites_e": {"C1": -0.06, "C2": -0.04, "C3": -0.04, "C4": -0.03, "C5": -0.04, "C6": -0.03, "C7": 0.36, "C8": 1.48, "C9": 0.47, "C10": 0.03, "C11": 0.02, "C12": -0.01, "C13": -0.03, "C14": 0.82, "C15": 0.02, "C16": 0.02, "H1": 0.05, "H2": 0.03, "H3": 0.06, "H4": 0.05, "H5": 0.09, "H6": 0.06, "H7": 0.05, "H8": 0.03, "H9": 0.02, "H10": 0.01, "H11": 0.05, "H12": 0.05, "H13": 0.0, "H14": 0.0, "H15": 0.02, "H16": 0.02, "H17": 0.0, "H18": 0.0, "H19": 0.0, "H20": 0.03, "H21": 0.02, "O1": -1.24, "O2": -1.1}, "mean_basin_volumes_Å3": {"C": 9.0, "H": 6.8, "O": 15.9, "N": 10.4}}, "structure": {"cell": {"a": 7.245, "b": 9.58, "c": 10.099, "beta": 107.35}, "sites": [["C", "2a", 0.0368, 0, 0.3253], ["C", "2a", 0.0464, 0.9465, 0.0946], ["C", "2a", 0.0583, 0.5671, 0.9541], ["C", "2a", 0.0688, 0.6213, 0.7231], ["C", "2a", 0.0933, 0.9125, 0.2347], ["C", "2a", 0.1176, 0.6531, 0.8636], ["C", "2a", 0.1216, 0.7155, 0.6204], ["C", "2a", 0.1999, 0.9504, 0.7168], ["C", "2a", 0.2239, 0.6365, 0.5285], ["C", "2a", 0.3298, 0.1632, 0.8606], ["C", "2a", 0.3355, 0.0752, 0.7354], ["C", "2a", 0.4242, 0.3055, 0.8628], ["C", "2a", 0.4257, 0.2058, 0.244], ["C", "2a", 0.442, 0.7989, 0.6458], ["C", "2a", 0.4614, 0.4325, 0.3767], ["C", "2a", 0.4598, 0.5366, 0.263], ["H", "2a", -0.0112, 0.766, 0.5566], ["H", "2a", 0.0767, 0.974, 0.435], ["H", "2a", 0.0917, 0.5937, 0.063], ["H", "2a", 0.0899, 0.8801, 0.0225], ["H", "2a", 0.1297, 0.6144, 0.4245], ["H", "2a", 0.1765, 0.8195, 0.2751], ["H", "2a", 0.2013, 0.7464, 0.9011], ["H", "2a", 0.1794, 0.1765, 0.8585], ["H", "2a", 0.2827, 0.5375, 0.5778], ["H", "2a", 0.2707, 0.138, 0.6413], ["H", "2a", 0.3143, 0.4091, 0.3774], ["H", "2a", 0.3052, 0.1708, 0.2794], ["H", "2a", 0.4018, 0.1051, 0.9555], ["H", "2a", 0.3543, 0.363, 0.7674], ["H", "2a", 0.3822, 0.6303, 0.2769], ["H", "2a", 0.3673, 0.2629, 0.1471], ["H", "2a", 0.4102, 0.369, 0.9491], ["H", "2a", 0.3818, 0.4933, 0.1614], ["H", "2a", 0.4221, 0.7975, 0.128], ["H", "2a", 0.4578, 0.9753, 0.5221], ["H", "2a", 0.4977, 0.6147, 0.7777], ["O", "2a", 0.0366, 0.9619, 0.7297], ["O", "2a", 0.3743, 0.7265, 0.5169], ["N", "2a", 0.2602, 0.8265, 0.6793]], "relaxed_in": "r²SCAN+rVV10", "starting_structure": "a measured one from the Crystallography Open Database"}, "ground_state": {"method": "r²SCAN+rVV10", "program": "our DFT code", "energy_above_hull_meV_per_atom": 131, "magnetic_order": "none"}, "notes_on_the_results": {"notes": ["The remaining notes are on the crystal's structure and ground state.", "Its volume ends 7% smaller than in the measured structure from which it began. The calculation leaves out thermal and zero-point expansion."]}, "run_times": {"this_property": ["Our DFT code, r²SCAN+rVV10 single point with Bader charges (80 atoms, 60 k-points): 56 s on 16 vCPUs (Intel Xeon)."]}}